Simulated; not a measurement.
{"formula": "Y2Cu5Zn12", "space_group": "R-3m", "property": "relaxed structure and formation energy", "method": {"name": "r²SCAN", "program": "dft", "known_error": "On alloys and other crystals with few anions or none in our tests, it missed measured formation enthalpies by 0.05 eV per atom and volumes by 1.5% on average. Its competing phases and elements may have used any of our builds. Put on one zero, their energies agreed within 0.13 meV per atom in nine of ten, but about one magnetic run in fifty ended in another state."}, "notes": ["A learned potential took the relaxation's first steps, and DFT finished it. No distortion of lower symmetry was looked for, except any that an order of spins or orbitals brings, so the crystal may be unstable against one.", "The hull is built from a list of measured and predicted phases of these elements, in the same method. Most of those were relaxed by a learned potential and then loosely by DFT, which in a few left the potential's cell as it was.", "In our tests the cohesive energies of 22 transition metals missed by 0.4 eV per atom on average, and a compound carries its elements' errors in proportion.", "The states at the Fermi level are averaged over about 0.1 eV.", "A label such as Cu1 counts that element's sites, in the structure's order.", "The formation energy is relative to hcp Y (ferromagnetic in r²SCAN, unlike the real metal; the moments lower that metal by about 40 meV per Y atom), fcc Cu and hcp Zn.", "Our list of phases has no other structure of this formula, so none was compared."], "values": {"formation_energy_eV_per_atom": -0.277, "energy_above_hull_meV_per_atom": 5, "cohesive_energy_eV_per_atom": 2.67, "band_gap_eV": 0.0, "states_at_fermi_level_per_eV_per_atom": 0.36, "unenhanced_sommerfeld_coefficient_mJ_per_K2_per_mol_of_atoms": 0.85, "density_g_per_cm3": 7.58, "volume_Å3_per_atom": 14.77, "magnetic_order": "none", "dimensions_of_bonding": 3, "is_polar": false, "nearest_neighbours_Å": {"Cu–Zn": 2.5, "Cu–Cu": 2.56, "Y–Cu": 3.02}, "neighbours": {"Y": "4 Cu (1 at 3.02 and 3 at 3.33 Å) and 15 Zn at 3.12 to 3.40 Å", "Cu1": "4 Cu (1 at 2.56 and 3 at 2.66 Å), 9 Zn (3 at 2.70 and 6 at 2.84 Å) and 1 Y at 3.02 Å", "Cu2": "8 Zn (4 at 2.50 and 4 at 2.51 Å), 2 Cu at 2.66 Å and 2 Y at 3.33 Å [icosahedron]", "Zn1": "4 Cu (2 at 2.50 and 2 at 2.84 Å), 6 Zn (2 at 2.53, 2 at 2.65 and 2 at 2.67 Å) and 2 Y at 3.12 Å [distorted icosahedron]", "Zn2": "3 Cu (2 at 2.51 and 1 at 2.70 Å), 6 Zn (2 at 2.57, 2 at 2.65 and 2 at 2.67 Å) and 3 Y (1 at 3.18, 1 at 3.19 and 1 at 3.40 Å)"}, "lowest_mixture_of_other_formulas": [{"formula": "Y2Cu3Zn14", "space_group": "R-3m", "share_of_atoms": 0.68, "formation_energy_eV_per_atom": -0.3, "structure_is_from": "our own calculations"}, {"formula": "YCu2Zn3", "space_group": "P6/mmm", "share_of_atoms": 0.202, "formation_energy_eV_per_atom": -0.342, "structure_is_by_analogy": true}, {"formula": "Cu3Zn", "space_group": "Pm-3m", "share_of_atoms": 0.118, "formation_energy_eV_per_atom": -0.076, "structure_is_by_analogy": true}], "energy_above_that_mixture_meV_per_atom": 5}, "structure": {"cell": {"a": 8.727, "c": 12.762}, "sites": [["Y", "6c", 0, 0, 0.3368], ["Cu", "6c", 0, 0, 0.1005], ["Cu", "9d", 0.5, 0, 0.5], ["Zn", "18f", 0.2899, 0, 0], ["Zn", "18h", 0.1652, 0.8348, 0.1808]], "relaxed_in": "r²SCAN", "before_relaxation": {"source": "a calculated one from the Alexandria database", "space_group": "R-3m", "cell": {"a": 8.834, "c": 12.971}, "sites": [["Y", "6c", 0, 0, 0.3356], ["Cu", "6c", 0, 0, 0.1005], ["Cu", "9d", 0.5, 0, 0.5], ["Zn", "18f", 0.2902, 0, 0], ["Zn", "18h", 0.165, 0.835, 0.1819]]}}, "notes_on_the_results": {"notes": ["The relaxed crystal is itself among the listed phases, one from Alexandria.", "No lower state came from starting with parallel spins."]}, "run_times": {"relaxation_and_ground_state": ["The learned potential PET-MAD, first guess at the structure, which DFT may not use (19 atoms): 24 s on 4 vCPUs (AMD EPYC).", "r²SCAN single point, 4 runs (19 atoms): from 14 s (112 k-points, spin-polarised, light settings) to 24 s (50 k-points, spin-polarised) on 4 vCPUs (AMD EPYC), summing to 75 s.", "r²SCAN single point (19 atoms, 400 k-points): 14 s on 16 vCPUs (AMD EPYC).", "r²SCAN relaxation, 2 runs (19 atoms): 15 s (175 k-points, 5 steps) and 19 s (400 k-points, 4 steps) on 16 vCPUs (AMD EPYC).", "r²SCAN single point with band energies (19 atoms, 175 k-points, bands at 98 k-points): 18 s on 16 vCPUs (AMD EPYC).", "Together these used 24 vCPU-minutes."]}}